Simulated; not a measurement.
{"formula": "K3SbS3", "space_group": "P2_13", "property": "spin–orbit splittings at the band edges", "method": {"name": "r²SCAN with spin–orbit coupling", "program": "dft", "known_error": "In our tests on 11 semiconductors with no atom heavier than tellurium, r²SCAN's split-off energies were typically 5% under the measured ones (in Carrier and Wei, arXiv:cond-mat/0403409), while its gaps are usually too narrow, and its spin splittings have had only one test against measurement (Sakano et al., arXiv:1205.3005)."}, "notes": ["The bands, and so the gap, were made self-consistent with spin–orbit coupling, with no atom moved.", "Coordinates of k are in the reciprocal axes of the conventional cell.", "The remaining notes are on the crystal's structure and ground state.", "The gap in r²SCAN+rVV10 is typically 20 to 30% too narrow, by our tests."], "values": {"r²SCAN_gap_without_the_coupling_eV": 3.05, "r²SCAN_gap_with_the_coupling_eV": 3.01, "valence_top_at": "near k = (0.42, 0, 0)", "conduction_bottom_at": "near k = (0.42, 0.42, 0.42)", "valence_spin_splitting_meV": 20, "valence_spin_splitting_coefficient_α_eV_Å": 0.19, "conduction_spin_splitting_meV": 20}, "structure": {"cell": {"a": 9.386}, "sites": [["K", "4a", 0.0611, 0.0611, 0.0611], ["K", "4a", 0.5669, 0.5669, 0.5669], ["K", "4a", 0.8226, 0.8226, 0.8226], ["Sb", "4a", 0.2805, 0.2805, 0.2805], ["S", "12b", 0.0321, 0.2537, 0.3511]], "relaxed_in": "r²SCAN+rVV10", "starting_structure": "a calculated one from the Materials Project"}, "ground_state": {"method": "r²SCAN+rVV10", "program": "dft", "energy_above_hull_meV_per_atom": 0, "magnetic_order": "none"}, "notes_on_the_results": {"notes": ["Without the coupling, neither edge is a threefold level that lies clear of the other bands, so no split-off energy is given.", "Spins at the valence edge: the band's two branches lie 20 meV apart. The edge lies 0.056 Å⁻¹ from X, where time reversal makes them meet, and 6.1 meV higher than the band there. Near X they part by 2αk, with a linear coefficient α of 0.19 eV Å along [1 0 0] and next to nothing across it. The spins keep mostly to one axis, along [1 0 0]. Their component along it makes up 100% of their squared length, with each direction of k weighted by its splitting squared. The points that are equivalent to it, or nearly, have other axes, and over them all the share is 33%. Rashba's pattern makes up 0% of the spins' squared length, with the same weights.", "Spins at the conduction edge: the band's two branches lie 20 meV apart. The edge lies 0.097 Å⁻¹ from R, where time reversal makes them meet, and 7.0 meV lower than the band there. At R the level is fourfold, or nearly, so no one linear coefficient describes it."]}, "run_times": {"this_property": ["r²SCAN single point, 2 runs (28 atoms): 24 s (3×3×3 k-mesh) and 38 s (54 k-points) on 4 vCPUs (AMD EPYC).", "r²SCAN single point with band energies, 3 runs (28 atoms, 3×3×3 k-mesh): from 23 s (bands at 11 k-points) to 59 s (bands at 71 k-points) on 16 vCPUs (AMD EPYC), summing to 1.9 min.", "r²SCAN+SOC single point with band energies (28 atoms, 3×3×3 k-mesh, with a search for the band edges over many further k-points): 2.1 min on 16 vCPUs (AMD EPYC).", "Together these used 68 vCPU-minutes."]}}